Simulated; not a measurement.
{"formula": "BaGeS3", "space_group": "P2_1/c", "property": "effective masses", "method": {"name": "r²SCAN+rVV10 without spin–orbit coupling or phonons, as the bare bands' conductivity masses, averaged over each edge's carriers at 300 K", "program": "The DFT code and BoltzTraP2 26.3.1", "known_error": "In our tests against HSE06 with spin–orbit coupling, r²SCAN's mean masses were 8% off for the electrons of 12 semiconductors and 13% off for the holes of nine, which were mostly too light."}, "notes": ["A carrier's mass is the harmonic mean over directions.", "The distance to the next band is the least at one k-point, among the states within 0.1 eV of the edge.", "The remaining notes are on the crystal's structure and ground state.", "A crystal with this formula and space group has been made, but this one began from another, predicted structure, and needn't have the same arrangement of atoms.", "The gap in r²SCAN+rVV10 is typically 20 to 30% too narrow, by our tests."], "values": {"electron_mass_mₑ": 0.6, "electron_masses_by_direction_mₑ": {"along b": 0.53, "at 10° from [101]": 0.58, "at 3° from [10−1]": 0.71}, "electron_density_of_states_mass_mₑ": 0.8, "effective_density_of_conduction_states_at_300_K_per_cm3": 1.8e+19, "conduction_bottom_at": "Γ", "distance_to_the_next_conduction_band_eV": 0.01, "hole_mass_mₑ": 1.8, "hole_masses_by_direction_mₑ": {"at 2° from the normal to the ab plane": 0.9, "along b": 2.8, "at 2° from a": 4.4}, "hole_density_of_states_mass_mₑ": 2.0, "effective_density_of_valence_states_at_300_K_per_cm3": 7e+19, "valence_top_at": "Γ", "distance_to_the_next_valence_band_eV": 0.08}, "structure": {"cell": {"a": 7.46, "b": 10.92, "c": 6.703, "beta": 105.8}, "sites": [["Ba", "4e", 0.1849, 0.0826, 0.3262], ["Ge", "4e", 0.301, 0.694, 0.4599], ["S", "4e", 0.0585, 0.6866, 0.8859], ["S", "4e", 0.2358, 0.5042, 0.3892], ["S", "4e", 0.4962, 0.7209, 0.7889]], "relaxed_in": "r²SCAN+rVV10", "starting_structure": "a calculated one from the Open Quantum Materials Database"}, "ground_state": {"method": "r²SCAN+rVV10", "program": "dft", "energy_above_hull_meV_per_atom": 34, "magnetic_order": "none"}, "notes_on_the_results": {"notes": ["The remaining notes are on the crystal's structure and ground state.", "The crystal lies 34 meV per atom above another structure of this formula, one from the Materials Project in space group P2_1/c too but with its atoms arranged differently."]}, "run_times": {"this_property": ["r²SCAN+rVV10 single point with band energies, 6 runs (20 atoms, 20 k-points): from 11 s (bands at 39 k-points) to 39 s (bands at 320 k-points) on 16 vCPUs (AMD EPYC), summing to 2.6 min.", "r²SCAN+rVV10 single point with band energies (20 atoms, 20 k-points, bands at 1 k-point): 15 s on 4 vCPUs (AMD EPYC).", "BoltzTraP2, band interpolation and Boltzmann transport (20 atoms, 6 bands, 546 irreducible k-points): 12 s on 4 vCPUs (AMD EPYC).", "Together these used 44 vCPU-minutes."]}}